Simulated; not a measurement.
{"formula": "MgInAlTe4", "space_group": "I-4", "property": "point defect", "of": {"defect": "Sn on In's site"}, "method": {"name": "HSE06 supercell at one k-point, with the atoms held where r²SCAN+rVV10 left them after a search in PBEsol, and corrected for its size", "program": "VASP 6.6.1, with our DFT code for the band gap and the permittivities, and pydefect 0.10.1 for the correction"}, "notes": ["Charges from +1 to −1 were calculated, in a supercell of 56 atoms whose images lie 12.4 Å apart. There, at one mean-value k-point, away from Γ, VASP relaxed eleven defect structures with PBEsol, and then, with r²SCAN+rVV10, the best at each charge that the defect held. A relaxation stops, often at its first step in the second functional, once it is predicted to gain under 4 meV more in the first or 8 meV in the second, and that gain is counted. One that runs out of steps may have up to 50 meV left. The size correction (after Kumagai and Oba) uses a static permittivity of 9.2 to 10.1 by axis.", "Only the nearest neighbours are listed, so longer bonds may be left out.", "The remaining notes are on the crystal's structure and ground state.", "The gap in r²SCAN+rVV10 is typically 20 to 30% too narrow, by our tests.", "With spin–orbit coupling a gap in r²SCAN+rVV10 is usually too narrow, so it needn't be nearer the real one than the gap without."], "caution": "Some of these results are doubtful; see the notes after them.", "values": {"host_band_gap_eV": 2.18, "stable_charges": [1, 0, -1], "transition_levels": [{"charges": "+1/0", "above_valence_band_eV": 1.3, "below_conduction_band_eV": 0.88}, {"charges": "0/-1", "above_valence_band_eV": 1.51, "below_conduction_band_eV": 0.68}]}, "structure": {"cell": {"a": 6.198, "c": 12.212}, "sites": [["Mg", "2a", 0, 0, 0], ["In", "2c", 0, 0.5, 0.25], ["Al", "2b", 0, 0, 0.5], ["Te", "8g", 0.2144, 0.2608, 0.6303]], "relaxed_in": "r²SCAN+rVV10", "starting_structure": "a calculated one, made by putting other elements into a structure from the Materials Project or the Crystallography Open Database and relaxing it with the learned potential PET-OMat"}, "ground_state": {"method": "r²SCAN+rVV10", "program": "our DFT code", "energy_above_hull_meV_per_atom": 0, "magnetic_order": "none"}, "notes_on_the_results": {"notes": ["VASP then ran HSE06 on three of the defect's structures and on the perfect cell, with the atoms held. Those are the states that were stable in r²SCAN or might become so, and the hybrid hasn't tested any other charge. The valence-band top is the perfect cell's highest level, moved by r²SCAN's step from its k-point to the true top, and the gap of 2.2 eV is HSE06's by our DFT code. These values leave out spin–orbit coupling, which narrows the ground state's gap by 0.24 eV.", "As the Fermi level rises through the gap, the defect's charge goes from +1 to 0, then −1. (+1/0) lies 1.30 eV above the valence-band top and 0.88 eV below the conduction-band bottom. (0/−1) lies 1.51 eV above the valence-band top and 0.68 eV below the conduction-band bottom.", "Counting from the valence-band top, the study from r²SCAN+rVV10's energies, in the same gap, has (+1/0) at 1.23 eV; (0/−1) at 1.50 eV.", "At a charge of +1, it has 4 Te at 2.80 Å, where In had 4 Te at 2.81 Å. At a charge of 0, with one unpaired electron and 85% of the atoms' spin on one Sn and four Te, it has 4 Te at 2.91 Å, where In had 4 Te at 2.81 Å. At a charge of −1, it has 4 Te at 2.98 to 3.07 Å, where In had 4 Te at 2.81 Å, and lies 0.4 Å off the site.", "The charge 0 is stable by only 0.10 eV, which is within this method's error, so it may not be stable at all."], "on_the_method": {"known_error": "Twenty donors' levels were 0.13 eV from measured ones on average, but the eight deeper than 0.1 eV were 0.3 off and the worst 1.2."}}, "run_times": {"this_property": ["Our DFT code, r²SCAN single point, 2 runs (7 atoms): 9 s (36 k-points) and 17 s (200 k-points) on 4 vCPUs (AMD EPYC).", "Our DFT code, r²SCAN single point with band energies, 2 runs (7 atoms, 36 k-points): 12 s (bands at 27 k-points) and 20 s (bands at 62 k-points) on 4 vCPUs (AMD EPYC).", "Our DFT code, HSE06 single point with band energies (7 atoms, 4×4×4 k-mesh, bands at 2 k-points): 43 s on 16 vCPUs (AMD EPYC).", "Our DFT code, r²SCAN single point with band energies (7 atoms, 75 k-points, bands at 4 k-points): 11 s on 4 vCPUs (Intel Xeon 6975P-C).", "Our DFT code, r²SCAN DFPT Γ-point phonons, permittivity and Born charges with their ground state (7 atoms, 75 k-points, 7×7×7 k-mesh for the density and further k-points of its own for the field's response): 2.9 min on 4 vCPUs (AMD EPYC).", "pydefect, finite-size charge corrections, 12 runs: 2 to 3 s each on 4 vCPUs (AMD EPYC), summing to 34 s.", "Its runs, timed or not, include those on the perfect crystal, and the semilocal search for the defect's structures."]}}